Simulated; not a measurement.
{"formula": "Ag2MgSnS4", "space_group": "P-42m", "property": "second-order optical susceptibility", "method": {"name": "r²SCAN perturbation theory to third order, for the electrons at low frequency with the ions held", "program": "The DFT code, with our own scripts for the figures over directions", "known_error": "In our tests on CdTe, ZnGeP₂, GaAs and ZnO, whose gaps in r²SCAN are under 1.5 eV, the largest entries were 1.2, 1.2, 1.35 and 3.2 times those measured with infrared light (ZnO's by Zu et al., arXiv:2304.14532), and a smaller entry was far rougher."}, "notes": ["The response has local fields but no excitons, and keeps r²SCAN's own gap, which is about 0.9 eV on its k-mesh, though a mesh can miss the band edges.", "d is half of χ⁽²⁾, in Voigt's notation with x, y and z along a, b and c. Symmetry, and Kleinman's at low frequency, gives the entries that aren't listed, and all change sign in the inverted crystal.", "A powder's d is Kurtz and Perry's root mean square over orientations, which ignores phase matching. The largest d is a size, without its sign.", "Miller's ratio is the powder's d over the cube of the mean linear susceptibility.", "The values leave out spin–orbit coupling.", "The remaining notes are on the crystal's structure and ground state.", "r²SCAN puts Cu's and Ag's filled d levels too high, so such a compound's gap is typically 0.6 to 1.1 eV too narrow, and can close."], "caution": "The crystal's structure or ground state is in some doubt; see the notes after the results.", "structure": {"cell": {"a": 5.65, "c": 5.98}, "sites": [["Ag", "2e", 0.5, 0, 0], ["Mg", "1b", 0.5, 0.5, 0.5], ["Sn", "1c", 0, 0, 0.5], ["S", "4n", 0.2471, 0.2471, 0.2653]], "relaxed_in": "r²SCAN", "starting_structure": "a calculated one, made by putting other elements into a structure from the Materials Project or the Crystallography Open Database and relaxing it with the learned potential PET-OMat"}, "values": {"powder_d_pm_per_V": 4.14, "largest_d_with_pump_and_harmonic_polarised_alike_pm_per_V": 5.65, "light_polarised_for_that_d": "at θ = 55° from z and φ = 45° from x", "d_pm_per_V": {"d14": 4.89}, "refractive_indices_for_light_polarised": {"across c": 2.397, "along c": 2.529}, "miller_ratio_pm_per_V": 0.034}, "ground_state": {"method": "r²SCAN", "program": "dft", "energy_above_hull_meV_per_atom": 22, "magnetic_order": "none"}, "notes_on_the_results": {"notes": ["The remaining notes are on the crystal's structure and ground state.", "Another structure of this formula, one from Alexandria in space group I-4, lies 17 meV per atom below the crystal."]}, "run_times": {"this_property": ["r²SCAN DFPT Raman tensors and χ⁽²⁾ with their ground state (8 atoms, 4×4×4 k-mesh, 448-point k-mesh for the density and further k-points of its own for the field's response): 4.8 min on 16 vCPUs (AMD EPYC)."]}}